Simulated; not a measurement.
{"property": "core-level binding energies and their shifts (XPS)", "surface": "bare rutile TiO₂(110)", "species": "What this step leaves on the surface.", "step": "Dissociative adsorption, on bare rutile TiO₂(110): SiMe₃(NMe₂) dissociates at its bond to NMe₂", "equation": "SiMe₃(NMe₂) → SiMe₃* + NMe₂*", "notation": "A star marks what is bound to the surface. Me is methyl and NMe₂ is dimethylamido.", "molecules": ["SiMe₃(NMe₂), (dimethylamino)trimethylsilane (DMATMS)"], "structure_from": "r²SCAN+rVV10 in our DFT code relaxed it, after a search with a learned potential. In that functional the step's energy is -2.03 eV, where a negative one is downhill. That doesn't show that the step occurs, and the product may have lower forms.", "series": ["Core levels after a step on several surfaces: SiMe₃(NMe₂) dissociates at its bond to NMe₂, changing the surface"], "slab": "The slab was cut from the bulk crystal, with 3 trilayers, of which the lowest is held. Its back has split water, which stands in for the crystal below. Here its cell has 78 O, 36 Ti, 27 H, Si, 5 C and N in all, on 1.15 nm², which makes 0.87 of the added species per nm². Binding on this face swings with the number of layers. On the bare slab, split water is bound about 0.1 eV (8%) more strongly than the mean for six and seven layers, and NH₃ within 2% of it. The slab's highest filled level lies in its lower half, about 0.3 eV inside the upper half's gap.", "definition": "A binding energy is the energy that takes one electron out of that atom's core shell, with the other electrons relaxed and the nuclei held, as in the main line of an X-ray photoelectron spectrum (XPS). It counts from the clean face's vacuum level, with the substrate's own lines held where they are on the clean face, as spectra are aligned in practice. A measured spectrum counts from the sample's Fermi level, and so lies several eV lower, so it's the distances between the lines here, the substrate's included, that compare with one. A shift is this line less the other, so that a positive one is a higher binding energy. Its initial-state part is the change in the depth of the shell's Kohn–Sham level without a hole, and its final-state part is the rest, which is negative where the hole is better screened. Satellites, multiplets and vibrations are left out.", "method": "Plane-wave PAW DFT in VASP 6.6.1, in r²SCAN, HSE06 and PBEsol, all on that one structure, with a cutoff of 450 eV, real-space projectors, Gaussian smearing of 0.05 eV, a shifted 2×2 mesh, and the Coulomb kernel cut off across the vacuum. The PAW files are O, Ti_sv, H, Si_GW, C and N_GW. Each energy is the difference of two self-consistent total energies, with and without the hole (ΔSCF). The hole is spherical and has no spin, and the rest of the core is frozen. The runs have no spin. The electron leaves the slab. Our own classical correction turns the thin slab, with a hole in every cell, into a thick solid with one hole. It treats the hole as a charge in a layered dielectric (after Komsa and Pasquarello, Phys. Rev. Lett. 110, 095505, 2013), whose permittivity is the slab's own answer to a field in r²SCAN. With a hole the bands' fillings are held, with few or no empty bands, so VASP's warnings of too few bands and of their order are expected. The energy is minimised until a step gains under 3 meV, or for at most 16 steps (twice, if those still gain over 30), in PBEsol from the ground state's orbitals, and then in each other functional from the last one's. That aims at the state which grows out of the ground state, though where the hole pulls an empty level down, electrons can drift into it. HSE06 took one point of that mesh, plus r²SCAN's change from there to the whole mesh. Charges are Bader's, from critic2, and count the hole's own. They're only a rough guide to a shift, since a hole makes its atom's basin swell, and the border between two atoms of one element moves easily. So a species' gain of Bader electrons overstates what the hole draws from the slab, most of all where its atom is bonded to the surface. A bond here is a distance within about 0.4 Å of the sum of two covalent radii. For H that is 0.3 Å, so a line's fragment may be named without an H that bridges to the surface.", "scale": "The calculation gives only differences, so each functional is made to match one measured line of each element, which no shift depends on: Si 2p3/2 at 107.1 eV in SiH4 gas (our estimate from the 107.3 eV that Ozaki et al., 2016 give for Si 2p, which we take for the doublet's centre); N 1s at 405.52 eV in NH3 gas (as given by Jana and Herbert, 2023); C 1s at 290.84 eV in CH4 gas (as given by Wang and Chong, 2025); Ti 2p3/2 at 453.8 eV from the Fermi level in titanium (as given by the X-Ray Data Booklet), with HSE06 made to match r²SCAN on TiCl4 gas instead; O 1s at 539.9 eV in H2O gas (as given by Ozaki et al., 2016). ", "known_errors": "Our lab check was on OH, water and small molecules on oxides, half of them on TiO₂. r²SCAN missed 14 measured shifts between two lines of one element in one sample by 0.30 eV on average, or 11% of their mean size (HSE06 by 0.31 eV and PBEsol by 0.29 eV), and by 1.1 at most, and had the right sign in 14 of the 14 of 0.2 eV or more. It missed 4 distances between lines of unlike elements by 0.34 eV on average, or 0.16% (HSE06 by 0.26 eV and PBEsol by 0.53 eV), and by 0.5 at most. That met our own marks. It had no case like this one, with such a species on this sort of substrate, so these values' errors may be larger. A transition metal's own line in a compound is less sure: r²SCAN missed 6 measured shifts of Ti, Cr, Fe and Co between gases by 0.45 eV on average, or 18% (HSE06 by 0.30 eV). The scale of Ti is set in a metallic crystal, and carries over to other materials less well. On such scales r²SCAN's binding energies of gases were off from measurements by -0.1 to +0.1 eV for Sn, -1.2 to -0.3 eV for Ti, -1.1 to -0.3 eV for Cr, +0.3 to +0.4 eV for Fe and +0.2 to +0.9 eV for Co (at most 0.3%), and no other element was tested. A distance between such a line and another element's has that error too, and shifts between like compounds should be surer. On the molecules by which we chose the PAW files, r²SCAN's shifts differed on average from those of all-electron PySCF, whose whole core relaxes, by 0.18 eV for Si (7%; 6 molecules; 0.11 eV in the final-state part alone), 0.04 eV for N (1%; 8 molecules; 0.02 eV in the final-state part alone), 0.05 eV for C (1%; 10 molecules; 0.03 eV in the final-state part alone), 0.09 eV for Ti (3%; 3 molecules; 0.10 eV in the final-state part alone) and 0.03 eV for O (2%; 8 molecules; 0.05 eV in the final-state part alone). In tests on a few insulators and semiconductors, a line moved by 0.03 eV on average and 0.16 at most with the holes twice as far apart, at the same coverage (21 holes, in PBEsol); by 0.03 eV on average and 0.10 at most with a thicker slab (9 holes, in PBEsol); by 0.01 eV on average and 0.08 at most with a finer k-mesh (15 holes, in PBEsol); by 0.03 eV on average and 0.13 at most with a cutoff of 600 eV and exact projectors (9 holes, in r²SCAN). Between our thin slabs of one compound, the distance of the substrate's own lines from each other varies by up to about 0.4 eV (0.7 in SrTiO₃). No shift of a surface species from a free molecule was checked against measurements, and such a one also has the error of the face's vacuum level. The lines are for this coverage, and include the field of the species in the other cells. In three PBEsol tests outside metals, a quarter of the coverage moved a line by 0.14 to 0.37 eV, or 14 to 27% of the species' change to the vacuum level. A line also depends on its structure: bonds 0.02 Å shorter moved one molecule's Hf 4f by 0.22 eV.", "substrate": {"about": "Its own lines are of a hole on one atom near the clean slab's middle, which is only 4 Å under its outermost atoms, moved by their initial-state shifts to the mean of that element's atoms there.", "binding_energy_eV": {"Ti 2p3/2": {"r²SCAN": 463.75, "HSE06": 464.07, "PBEsol": 463.3}, "O 1s": {"r²SCAN": 536.06, "HSE06": 536.14, "PBEsol": 536.12}}, "standard_deviation_of_those_atoms'_levels_in_r²SCAN_eV": {"Ti": 0.2, "O": 0.26}, "electronic_permittivity_in_the_slab's_middle_in_r²SCAN": 6.1, "change_of_the_vacuum_level_from_the_clean_face's_in_r²SCAN_eV": -1.05}, "lines": [{"line": "Si 2p3/2", "atom": "Si1", "which_is": "Si in C3H9Si, bonded to 3 C, and to O of the surface", "atoms_like_it_with_itself": 1, "bond_lengths_ang": {"C": [1.86, 1.86, 1.87], "surface O": [1.69]}, "height_over_the_clean_face's_outermost_heavy_atom_ang": 1.7, "binding_energy_eV": {"r²SCAN": 106.36, "HSE06": 106.43, "PBEsol": 106.28}, "shifts": [{"from": "free SiMe3(NMe2)'s Si bonded to N and 3 C", "eV": {"r²SCAN": 0.5, "HSE06": 0.55, "PBEsol": 0.42}, "initial-state_part_in_r²SCAN_eV": 1.64, "final-state_part_in_r²SCAN_eV": -1.14}], "in_r²SCAN": {"bader_charge_without_and_with_the_hole_e": [2.89, 2.24], "species'_gain_of_bader_electrons_with_the_hole": 0.26, "correction_for_the_hole's_images_already_included_eV": 3.11}}, {"line": "N 1s", "atom": "N2", "which_is": "N in C2H6N, bonded to 2 C, and to Ti of the surface", "atoms_like_it_with_itself": 1, "bond_lengths_ang": {"C": [1.45, 1.45], "surface Ti": [1.89]}, "height_over_the_clean_face's_outermost_heavy_atom_ang": 1.0, "binding_energy_eV": {"r²SCAN": 403.46, "HSE06": 403.55, "PBEsol": 403.6}, "shifts": [{"from": "free SiMe3(NMe2)'s N bonded to 2 C and Si", "eV": {"r²SCAN": -0.27, "HSE06": -0.21, "PBEsol": -0.28}, "initial-state_part_in_r²SCAN_eV": 1.97, "final-state_part_in_r²SCAN_eV": -2.24}], "in_r²SCAN": {"bader_charge_without_and_with_the_hole_e": [-1.19, -1.17], "species'_gain_of_bader_electrons_with_the_hole": 0.46, "correction_for_the_hole's_images_already_included_eV": 2.85}}, {"line": "C 1s", "atom": "C3", "which_is": "C in C2H6N, bonded to 3 H and N", "atoms_like_it_with_itself": 2, "bond_lengths_ang": {"H": [1.09, 1.1, 1.1], "N": [1.45]}, "height_over_the_clean_face's_outermost_heavy_atom_ang": 1.7, "binding_energy_eV": {"r²SCAN": 291.07, "HSE06": 291.11, "PBEsol": 291.01}, "shifts": [{"from": "free SiMe3(NMe2)'s C bonded to 3 H and N", "eV": {"r²SCAN": -0.09, "HSE06": -0.06, "PBEsol": -0.13}, "initial-state_part_in_r²SCAN_eV": 1.44, "final-state_part_in_r²SCAN_eV": -1.53}], "in_r²SCAN": {"bader_charge_without_and_with_the_hole_e": [0.35, -0.76], "species'_gain_of_bader_electrons_with_the_hole": 0.25, "correction_for_the_hole's_images_already_included_eV": 3.0}}, {"line": "C 1s", "atom": "C4", "which_is": "C in C3H9Si, bonded to 3 H and Si", "atoms_like_it_with_itself": 2, "bond_lengths_ang": {"H": [1.09, 1.09, 1.09], "Si": [1.86]}, "height_over_the_clean_face's_outermost_heavy_atom_ang": 2.6, "binding_energy_eV": {"r²SCAN": 289.52, "HSE06": 289.57, "PBEsol": 289.54}, "shifts": [{"from": "free SiMe3(NMe2)'s C bonded to 3 H and Si", "eV": {"r²SCAN": -0.16, "HSE06": -0.13, "PBEsol": -0.2}, "initial-state_part_in_r²SCAN_eV": 0.98, "final-state_part_in_r²SCAN_eV": -1.14}], "in_r²SCAN": {"bader_charge_without_and_with_the_hole_e": [-0.77, -1.43], "species'_gain_of_bader_electrons_with_the_hole": 0.14, "correction_for_the_hole's_images_already_included_eV": 3.23}}, {"line": "C 1s", "atom": "C5", "which_is": "C in C3H9Si, bonded to 3 H and Si", "atoms_like_it_with_itself": 1, "bond_lengths_ang": {"H": [1.09, 1.09, 1.09], "Si": [1.87]}, "height_over_the_clean_face's_outermost_heavy_atom_ang": 1.8, "binding_energy_eV": {"r²SCAN": 289.78, "HSE06": 289.85, "PBEsol": 289.75}, "shifts": [{"from": "free SiMe3(NMe2)'s C bonded to 3 H and Si", "eV": {"r²SCAN": 0.11, "HSE06": 0.15, "PBEsol": 0.01}, "initial-state_part_in_r²SCAN_eV": 1.38, "final-state_part_in_r²SCAN_eV": -1.27}], "in_r²SCAN": {"bader_charge_without_and_with_the_hole_e": [-0.73, -1.38], "species'_gain_of_bader_electrons_with_the_hole": 0.1, "correction_for_the_hole's_images_already_included_eV": 3.09}}, {"line": "Ti 2p3/2", "atom": "Ti6", "which_is": "surface Ti bonded to 5 O, and to N of the species", "atoms_like_it_with_itself": 1, "bond_lengths_ang": {"O": [1.97, 1.97, 1.99, 1.99, 2.33], "species N": [1.89]}, "height_over_the_clean_face's_outermost_heavy_atom_ang": -0.9, "binding_energy_eV": {"r²SCAN": 463.18, "HSE06": 463.27, "PBEsol": 462.81}, "shifts": [{"from": "the substrate's own line", "eV": {"r²SCAN": -0.56, "HSE06": -0.8, "PBEsol": -0.48}, "initial-state_part_in_r²SCAN_eV": -0.62, "final-state_part_in_r²SCAN_eV": 0.06}], "in_r²SCAN": {"bader_charge_without_and_with_the_hole_e": [2.23, 2.02], "correction_for_the_hole's_images_already_included_eV": 2.78}}, {"line": "O 1s", "atom": "O7", "which_is": "surface O bonded to 2 Ti, and to Si of the species", "atoms_like_it_with_itself": 1, "bond_lengths_ang": {"Ti": [2.04, 2.04], "species Si": [1.69]}, "height_over_the_clean_face's_outermost_heavy_atom_ang": 0.1, "binding_energy_eV": {"r²SCAN": 536.52, "HSE06": 536.58, "PBEsol": 536.53}, "shifts": [{"from": "the substrate's own line", "eV": {"r²SCAN": 0.46, "HSE06": 0.43, "PBEsol": 0.42}, "initial-state_part_in_r²SCAN_eV": -0.26, "final-state_part_in_r²SCAN_eV": 0.72}], "in_r²SCAN": {"bader_charge_without_and_with_the_hole_e": [-1.44, -0.88], "correction_for_the_hole's_images_already_included_eV": 2.83}}], "agreement_of_the_functionals": {"shifts_whose_sign_they_agree_on": 5, "shifts_whose_sign_they_disagree_on": 0, "other_shifts_within_0.1_eV_of_zero_in_one_or_more": 2, "their_mean_span": "0.12 eV, or 39% of the shifts' mean size"}, "clean_face's_top_atoms'_binding_energies_in_r²SCAN_eV": ["O bonded to 2 Ti, 0.0 Å deep: 535.33", "Ti bonded to 6 O, 1.1 Å deep: 463.20", "O bonded to 3 Ti, 1.1 Å deep: 536.12", "Ti bonded to 5 O, 1.4 Å deep: 463.79", "O bonded to 3 Ti, 2.6 Å deep: 535.43"], "structure": {"about": "In Å, with z along the outward normal. The atoms with lines are numbered, and the rest of the species and the slab's nearest atoms follow.", "cell_ang": [[10.972, 0.0, 0.0], [3.312, 10.46, 0.0], [0.0, 0.0, 24.0]], "atoms": ["Si1 0.00 0.00 0.00", "N2 -2.35 3.24 -0.75", "C3 -3.51 2.82 0.00", "C4 -1.60 -0.32 0.89", "C5 1.04 -1.56 0.04", "Ti6 -2.25 3.09 -2.62", "O7 -0.29 0.42 -1.61", "C 0.91 1.36 0.88", "H 0.45 2.33 0.72", "H 0.89 1.15 1.96", "H 1.95 1.44 0.57", "H -2.07 -1.26 0.60", "H -2.32 0.48 0.70", "H -1.41 -0.34 1.97", "H 0.52 -2.42 -0.38", "H 1.27 -1.81 1.08", "H 2.01 -1.43 -0.46", "C -1.52 4.19 -0.01", "H -3.94 1.91 -0.43", "H -4.28 3.60 0.02", "H -3.23 2.59 1.04", "H -0.53 4.26 -0.45", "H -1.40 3.85 1.02", "H -1.97 5.19 0.00", "O -0.29 2.99 -2.80", "O -2.74 1.19 -2.80", "O -4.21 3.18 -2.88", "O -1.74 4.99 -2.88", "Ti 0.93 1.41 -2.89", "Ti -1.61 -0.45 -2.89", "O -2.24 3.08 -4.95", "O -2.69 -1.29 -1.74", "O 2.06 2.20 -1.74", "O -0.34 0.48 -4.24", "O 2.97 8.44 -2.87", "O 5.36 10.19 -2.86", "O -4.14 5.67 -1.71", "Ti 4.89 8.33 -3.15", "O -1.79 7.44 -1.70", "Ti 0.12 4.83 -3.17", "O -6.53 3.97 -1.70", "Ti -4.62 1.36 -3.17", "O 6.80 8.21 -2.81", "O 4.43 6.47 -2.82", "Ti -5.34 4.84 -2.80", "Ti -2.98 6.57 -2.80", "Ti 2.52 6.56 -3.18", "Ti 7.29 10.06 -3.18"]}, "run_times": ["the ground state of a slab in VASP, in PBEsol and then r²SCAN, with its answer to a field (148 atoms): 1,600 s on 16 vCPUs (AMD EPYC).", "the ground state of a slab in VASP, in PBEsol and then r²SCAN and then HSE06 (148 atoms): 4,126 s on 16 vCPUs (AMD EPYC).", "a core hole of a slab in VASP, in PBEsol and then r²SCAN, 7 runs (148 atoms): 566 to 1,130 s each on 16 vCPUs (AMD EPYC, Intel Xeon).", "a core hole of a slab in VASP, in PBEsol and then r²SCAN and then HSE06, 7 runs (148 atoms): 2,353 to 3,892 s each on 16 vCPUs (AMD EPYC, Intel Xeon)."]}